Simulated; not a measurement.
{"material": "amorphous SiO₂/largely crystalline HfO₂ with an oxide layer of 75% In and 25% Ca", "family": "dipole layers between amorphous silica and largely crystalline hafnia", "design": {"dopant": "Ca", "codopant": "In", "share": 75}, "added_cations_1e14_per_cm2": {"Ca": 1.81, "In": 5.44}, "method": "Learned potentials made this structure. NEP89 quenched the two films, and PET-MAD relaxed them, and then, with every mass set to 25 u, melted the middle of the stack at 5000 K, held it at 3200 K for 4.5 ps, cooled it to 1400 K in 9 ps and then to 100 K, and relaxed it. r²SCAN at 500 eV (PAW, Γ point, dipole correction) then relaxed it for up to 12 steps, towards 0.12 eV/Å. Atoms tagged 0 stayed where the potentials put them, and those tagged 2 moved as one body. The undoped stacks' and crystalline oxides' values were calculated beforehand in the DFT code, with the same PAW files. A threshold shift is the vacuum step of a blank, which is the same stack with a layer of HfO₂, less this stack's.", "check_against_measurements": "This method missed its check: for six elements, differences between mean shifts were 0.32 V off, where 0.25 was allowed and predicting no change gives 0.44. That supports a large change's direction, and not its size. The other quantities are unchecked. No measured shift was compared for Ca. No measured shift was compared for In.", "limits": "There is no silicon channel, gate metal or fixed charge, and the layer was put at the interface by hand. The potentials have no explicit long-range electrostatics. PET-MAD's energies favour large dipoles more than r²SCAN's do, so it probably exaggerates differences between layers. The slab's free faces can set its gap. The melt's height is fixed by an assumed volume for each oxide, which the added thickness mostly repeats.", "note": "This is one small glass. Its step scatters from glass to glass by 0.6 to 1.2 V, depending on the layer, so only the mean of many is a prediction. A state's shares are as the DFT code divides it among the atoms, and another division would give other shares.", "zero_of_the_shifts": "The blank only adds HfO₂ to HfO₂, which should shift nothing, yet its vacuum step lies 0.26 ± 0.05 V from that of the stack with no layer, for an unknown cause. So the zero of these shifts is unsure by about that much, and those from the blank were mostly more negative than the measured ones.", "threshold_shift_of_all_cells_V": {"mean": -0.485, "standard_error": 0.079, "cells": 127, "mean_from_the_stack_with_no_layer": -0.219}, "r2SCAN": {"vacuum_step_hafnia_less_silica_eV": -1.207, "slab_gap_eV": 2.375, "highest_filled_state_shares": {"Si": 0.0, "O": 0.95, "Hf": 0.05, "In": 0.0, "Ca": 0.0}, "lowest_empty_state_shares": {"Si": 0.02, "O": 0.47, "Hf": 0.02, "In": 0.48, "Ca": 0.01}, "threshold_shift_V": -0.725, "largest_force_left_eV_per_angstrom": 0.618, "dopants": {"Ca": {"effective_coordination_number": 4.67, "oxygen_bond_angstrom": 2.37, "share_of_its_oxygens_on_Si": 0.1, "share_of_its_oxygens_on_Hf": 0.8}, "In": {"effective_coordination_number": 4.95, "oxygen_bond_angstrom": 2.155, "share_of_its_oxygens_on_Si": 0.41, "share_of_its_oxygens_on_Hf": 0.67}}, "Si_O_Si_bridges": 41, "oxygens_on_one_Si": 14, "O_O_bonds": 0}, "structure_from_the_learned_potentials": {"cell_angstrom": [10.5, 10.5, 29.0], "elements": "Si O O O O Si Si O O O Si O Si O O Si Si O Si Si O O O O O O O Si O O Si O O O O O O O Si O Si Si O O Si O Si O O O O Si O O O O Si O O O Si O O Si O O Si O O Si Si Si O Hf Hf O O O O O O O O Hf O Hf O O O O O Hf O Hf O Hf O O O O O Hf Hf O O Hf Hf O O O O O Hf Hf O O O O Hf Hf O O O O Hf Hf O O O O Hf Hf O O Hf Hf O Hf Hf O O O Hf O In O O In O Ca Ca In O In O O O O O In O In O", "tags": "0000010110110111001010101011001011000011011001010110110111100001101001002212221211111122212121211221211122121112221111221221121112222221122122111111111111111111111", "positions_angstrom": [[2.89, 8.423, 5.833], [7.888, 6.806, 6.182], [8.286, 2.009, 7.16], [9.665, 8.575, 5.685], [4.387, 8.602, 5.258], [8.698, 2.51, 11.585], [6.776, 9.222, 8.715], [4.118, 3.696, 9.757], [0.938, 5.76, 13.15], [8.072, 8.752, 7.851], [1.678, 1.521, 15.624], [9.968, 5.205, 10.832], [1.938, 3.24, 6.9], [7.101, 0.003, 9.624], [5.922, 7.532, 15.877], [8.648, 5.058, 9.931], [1.843, 8.073, 8.374], [3.144, 2.26, 6.421], [8.765, 8.388, 12.962], [1.388, 6.0, 6.375], [5.76, 2.07, 10.595], [4.971, 0.527, 5.668], [2.5, 8.311, 9.819], [1.742, 9.541, 5.476], [8.846, 3.37, 12.96], [8.966, 5.626, 8.37], [7.403, 5.911, 10.542], [8.507, 3.658, 14.505], [0.643, 9.047, 7.833], [0.4, 2.81, 6.596], [0.574, 1.184, 10.159], [2.182, 4.626, 6.137], [10.207, 9.116, 12.62], [9.284, 4.851, 15.312], [7.006, 9.18, 5.423], [5.868, 2.868, 6.112], [1.496, 6.551, 7.907], [10.315, 5.756, 6.078], [1.018, 8.863, 11.588], [6.152, 8.052, 9.662], [8.16, 8.385, 6.257], [6.452, 0.656, 10.986], [7.684, 1.256, 11.881], [10.125, 0.452, 6.206], [8.85, 5.644, 6.746], [1.979, 2.033, 10.415], [0.329, 9.528, 6.295], [2.452, 8.832, 12.407], [4.987, 1.571, 8.172], [8.301, 3.486, 10.326], [0.674, 7.336, 11.087], [9.874, 1.693, 7.177], [0.837, 10.137, 10.564], [5.368, 10.182, 11.631], [2.157, 7.042, 5.398], [7.788, 8.27, 11.682], [6.68, 7.272, 11.022], [1.995, 4.783, 10.9], [8.956, 6.938, 13.626], [5.635, 9.435, 7.588], [4.702, 1.822, 6.579], [6.578, 3.609, 8.474], [3.113, 8.473, 7.45], [0.804, 5.769, 11.525], [8.541, 2.383, 15.437], [1.97, 3.516, 8.485], [2.504, 3.531, 9.979], [10.328, 1.296, 8.662], [8.047, 4.34, 6.282], [5.36, 2.781, 9.232], [7.188, 3.207, 7.004], [5.518, 9.542, 5.975], [3.517, 2.036, 21.914], [0.016, 0.566, 23.307], [1.77, 7.16, 18.183], [7.013, 2.035, 21.919], [5.262, 4.523, 23.684], [5.268, 6.964, 23.735], [5.165, 8.631, 19.985], [5.269, 9.773, 23.68], [1.3, 0.604, 14.379], [7.156, 6.026, 17.979], [8.88, 8.595, 20.046], [3.496, 9.754, 19.578], [5.23, 3.371, 20.077], [5.298, 7.347, 18.293], [0.014, 4.564, 21.727], [0.011, 7.287, 21.922], [0.022, 9.815, 21.723], [5.255, 5.986, 19.773], [1.769, 9.77, 23.678], [8.781, 7.589, 18.251], [3.514, 4.564, 21.729], [1.764, 2.109, 18.263], [0.015, 2.038, 21.921], [7.065, 9.294, 15.925], [9.873, 6.052, 18.732], [3.515, 7.285, 21.925], [8.763, 4.523, 23.683], [10.488, 3.125, 18.107], [7.019, 7.283, 21.916], [5.044, 1.665, 17.045], [0.042, 4.458, 19.627], [1.783, 8.515, 20.075], [1.769, 1.712, 23.731], [3.518, 0.566, 23.306], [0.061, 6.424, 14.824], [8.761, 6.968, 23.742], [6.962, 8.731, 17.963], [8.736, 10.358, 16.497], [4.739, 3.226, 15.704], [3.521, 9.81, 21.724], [7.015, 5.817, 23.311], [8.763, 3.153, 22.209], [1.768, 0.499, 19.401], [4.654, 0.656, 18.789], [8.19, 9.369, 14.142], [1.788, 3.255, 20.058], [7.014, 0.568, 23.31], [8.764, 8.403, 22.207], [5.684, 0.152, 15.946], [1.762, 4.52, 23.683], [8.769, 9.776, 23.675], [3.437, 8.428, 17.991], [8.955, 1.725, 17.343], [1.764, 8.401, 22.207], [0.164, 8.531, 18.039], [6.972, 1.956, 17.803], [3.772, 5.932, 17.762], [5.263, 1.716, 23.737], [5.264, 3.155, 22.209], [5.268, 8.401, 22.208], [1.759, 6.962, 23.737], [7.016, 9.813, 21.726], [0.01, 5.816, 23.312], [3.665, 4.664, 19.563], [3.392, 3.321, 18.006], [1.766, 3.154, 22.207], [3.512, 5.815, 23.314], [1.38, 6.077, 16.48], [8.763, 1.716, 23.736], [7.016, 4.561, 21.728], [0.042, 9.816, 19.633], [2.958, 1.15, 16.621], [2.964, 4.587, 16.222], [8.714, 3.651, 20.063], [8.888, 7.514, 16.218], [5.06, 4.382, 14.075], [0.924, 8.22, 14.994], [3.086, 7.915, 14.381], [6.925, 0.07, 19.535], [7.443, 6.088, 15.78], [0.515, 1.105, 16.78], [6.897, 4.566, 19.592], [7.035, 4.517, 14.429], [1.842, 5.735, 19.55], [5.314, 7.128, 11.872], [1.675, 3.125, 15.509], [3.648, 5.684, 14.503], [10.247, 9.913, 15.075], [9.228, 0.695, 19.108], [4.098, 8.676, 11.048], [10.108, 1.844, 11.257]]}, "structure_after_r2SCAN": {"cell_angstrom": [10.5, 10.5, 29.0], "elements": "Si O O O O Si Si O O O Si O Si O O Si Si O Si Si O O O O O O O Si O O Si O O O O O O O Si O Si Si O O Si O Si O O O O Si O O O O Si O O O Si O O Si O O Si O O Si Si Si O Hf Hf O O O O O O O O Hf O Hf O O O O O Hf O Hf O Hf O O O O O Hf Hf O O Hf Hf O O O O O Hf Hf O O O O Hf Hf O O O O Hf Hf O O O O Hf Hf O O Hf Hf O Hf Hf O O O Hf O In O O In O Ca Ca In O In O O O O O In O In O", "tags": "0000010110110111001010101011001011000011011001010110110111100001101001002212221211111122212121211221211122121112221111221221121112222221122122111111111111111111111", "positions_angstrom": [[2.89, 8.423, 5.833], [7.888, 6.806, 6.182], [8.286, 2.009, 7.16], [9.665, 8.575, 5.685], [4.387, 8.602, 5.258], [8.773, 2.502, 11.481], [6.776, 9.222, 8.715], [4.155, 3.684, 9.741], [0.898, 5.718, 13.014], [8.072, 8.752, 7.851], [1.645, 1.593, 15.118], [10.067, 5.121, 10.695], [1.938, 3.24, 6.9], [7.094, 0.007, 9.604], [5.864, 7.889, 15.253], [8.714, 4.983, 9.869], [1.843, 8.073, 8.374], [3.144, 2.26, 6.421], [8.869, 8.452, 12.736], [1.388, 6.0, 6.375], [5.754, 2.035, 10.604], [4.971, 0.527, 5.668], [2.545, 8.379, 9.806], [1.742, 9.541, 5.476], [8.859, 3.538, 12.715], [8.966, 5.626, 8.37], [7.475, 5.821, 10.513], [8.36, 3.913, 14.182], [0.643, 9.047, 7.833], [0.4, 2.81, 6.596], [0.617, 1.153, 10.132], [2.182, 4.626, 6.137], [10.409, 8.941, 12.547], [9.193, 5.013, 15.059], [7.006, 9.18, 5.423], [5.868, 2.868, 6.112], [1.496, 6.551, 7.907], [10.315, 5.756, 6.078], [1.167, 8.789, 11.45], [6.136, 8.015, 9.652], [8.16, 8.385, 6.257], [6.502, 0.655, 10.993], [7.758, 1.27, 11.82], [10.125, 0.452, 6.206], [8.85, 5.644, 6.746], [2.056, 1.959, 10.356], [0.329, 9.528, 6.295], [2.576, 8.826, 12.31], [4.987, 1.571, 8.172], [8.398, 3.394, 10.152], [0.781, 7.267, 10.923], [9.874, 1.693, 7.177], [0.854, 10.102, 10.495], [5.479, 10.119, 11.663], [2.157, 7.042, 5.398], [7.961, 8.291, 11.384], [6.837, 7.225, 10.934], [2.089, 4.724, 10.888], [8.908, 6.976, 13.387], [5.635, 9.435, 7.588], [4.702, 1.822, 6.579], [6.578, 3.609, 8.474], [3.113, 8.473, 7.45], [0.868, 5.714, 11.406], [8.249, 2.615, 15.066], [1.97, 3.516, 8.485], [2.551, 3.474, 9.957], [10.328, 1.296, 8.662], [8.047, 4.34, 6.282], [5.385, 2.758, 9.235], [7.188, 3.207, 7.004], [5.518, 9.542, 5.975], [3.467, 2.266, 21.301], [-0.034, 0.795, 22.694], [1.694, 7.415, 17.557], [6.962, 2.265, 21.305], [5.211, 4.753, 23.071], [5.217, 7.194, 23.122], [5.075, 8.835, 19.365], [5.218, 10.002, 23.067], [1.337, 0.388, 14.135], [7.14, 6.319, 17.363], [8.83, 8.906, 19.46], [3.449, 10.012, 18.933], [5.1, 3.577, 19.495], [5.243, 7.572, 17.701], [-0.037, 4.793, 21.114], [-0.039, 7.517, 21.308], [-0.028, 10.044, 21.11], [5.277, 6.154, 19.109], [1.719, 9.999, 23.065], [8.679, 7.87, 17.75], [3.464, 4.794, 21.115], [1.746, 2.38, 17.722], [-0.036, 2.268, 21.308], [6.974, 9.706, 15.39], [9.884, 6.441, 18.239], [3.465, 7.514, 21.311], [8.712, 4.753, 23.069], [10.48, 3.405, 17.517], [6.969, 7.512, 21.302], [5.001, 2.11, 16.512], [0.032, 4.772, 19.023], [1.716, 8.761, 19.419], [1.719, 1.941, 23.117], [3.467, 0.795, 22.692], [0.086, 6.499, 14.619], [8.71, 7.197, 23.129], [6.864, 9.002, 17.376], [8.592, 10.683, 16.132], [4.708, 3.658, 15.098], [3.471, 10.039, 21.11], [6.965, 6.047, 22.698], [8.713, 3.383, 21.596], [1.737, 0.788, 18.875], [4.638, 0.917, 18.191], [8.177, 9.501, 13.757], [1.753, 3.544, 19.452], [6.964, 0.797, 22.696], [8.714, 8.633, 21.593], [5.625, 0.592, 15.391], [1.712, 4.749, 23.07], [8.718, 10.006, 23.062], [3.366, 8.758, 17.303], [8.887, 2.102, 16.916], [1.714, 8.63, 21.593], [0.072, 8.961, 17.417], [6.881, 2.545, 17.436], [3.642, 6.281, 17.189], [5.212, 1.946, 23.124], [5.214, 3.385, 21.596], [5.218, 8.631, 21.595], [1.708, 7.192, 23.123], [6.965, 10.043, 21.113], [-0.04, 6.045, 22.699], [3.607, 4.954, 18.973], [3.375, 3.594, 17.409], [1.715, 3.383, 21.594], [3.462, 6.045, 22.701], [1.186, 5.844, 16.235], [8.712, 1.946, 23.123], [6.966, 4.79, 21.114], [-0.006, 10.153, 19.068], [2.939, 1.388, 16.151], [2.866, 4.736, 15.559], [8.716, 3.911, 19.428], [9.021, 7.815, 15.758], [5.046, 5.152, 13.535], [1.173, 8.162, 15.175], [3.252, 8.475, 14.436], [6.852, 0.306, 18.983], [7.463, 6.478, 15.208], [0.449, 1.302, 16.329], [6.829, 4.575, 18.872], [6.985, 4.836, 13.955], [1.816, 6.041, 19.007], [5.515, 7.008, 11.882], [1.626, 3.165, 14.806], [3.497, 6.198, 14.152], [10.359, 9.813, 15.29], [9.133, 1.029, 18.644], [4.202, 8.648, 10.998], [10.201, 1.833, 11.259]]}, "run_times": ["melt and quench of 2 cells with the learned potential PET-MAD, 64 runs (163 atoms): 2,152 to 5,158 s each on 4 vCPUs (AMD EPYC, Intel Xeon).", "r²SCAN relaxation, 127 runs (163 atoms): 127 to 1,056 s each on 16 vCPUs (AMD EPYC, Intel Xeon).", "HSE06 single point, 4 runs (163 atoms): 449 to 488 s each on 16 vCPUs (AMD EPYC)."]}